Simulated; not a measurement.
{"formula": "CsCl", "space_group": "Pm-3m", "property": "band gap", "method": {"name": "HSE06, without phonons or spin–orbit coupling, but for the values that name the coupling", "program": "dft"}, "values": {"band_gap_eV": 6.66, "gap_type": "direct", "valence_top_at": "Γ", "conduction_bottom_at": "Γ", "least_direct_gap_eV": 6.66, "band_gap_with_spin_orbit_eV": 6.6}, "measured": ["The measured band gap is 8.3 eV, at an unstated temperature, taken here to be of the form with space group Pm-3m (quoted by Aguado et al., arXiv:cond-mat/9809176, 1998).", "A measured gap includes the effects of vibrations and of spin–orbit coupling, which usually narrow it, and an optical one is lower again by the exciton's binding. Where the gap is indirect, a value that isn't said to be direct or indirect may be the lowest direct gap.", "Measured: band gap 8.1 eV.", "Measured: band gap 8.3 eV.", "Measured: band gap 8.3 eV (CsCl type, mostly low-temperature values)."], "structure": {"cell": {"a": 4.085}, "sites": [["Cs", "1a", 0, 0, 0], ["Cl", "1b", 0.5, 0.5, 0.5]], "relaxed_in": "r²SCAN+rVV10", "starting_structure": "a measured one from the Crystallography Open Database"}, "ground_state": {"method": "r²SCAN+rVV10", "program": "dft", "energy_above_hull_meV_per_atom": 0, "band_gap_eV": 5.81, "magnetic_order": "none"}, "notes_on_the_results": {"notes": ["The gap with spin–orbit coupling is HSE06's, less the 0.06 eV that the coupling takes from the gap in r²SCAN on this structure."], "on_the_method": {"known_error": "In our tests on 19 halides to which it gave over 6 eV, HSE06 was 2 eV narrower than the measured gap on average."}}, "run_times": {"this_property": ["HSE06 single point with band energies (2 atoms, 5×5×5 k-mesh, bands at 4 k-points): 5 s on 16 vCPUs (AMD EPYC).", "r²SCAN single point, 2 runs (2 atoms): 4 s (128 k-points) and 5 s (9×9×9 k-mesh) on 4 vCPUs (AMD EPYC).", "r²SCAN single point with band energies, 2 runs (2 atoms, 128 k-points): 5 s (bands at 48 k-points) and 5 s (bands at 2 k-points) on 4 vCPUs (AMD EPYC).", "r²SCAN+SOC single point with band energies (2 atoms, 128 k-points, with a search for the band edges over many further k-points): 5 s on 4 vCPUs (AMD EPYC).", "Together these used 2.9 vCPU-minutes.", "Of these, the runs added for a study of the band edges with spin–orbit coupling (methods run: r²SCAN, r²SCAN+SOC) used 96 vCPU-seconds.", "A calculation may also rest on runs that weren't added for it."]}}